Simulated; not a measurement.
{"formula": "C2H10N2S4W", "space_group": "P2_12_12_1", "property": "relaxed structure and formation energy", "method": {"name": "r²SCAN+rVV10", "program": "dft", "known_error": "On molecular and organic crystals with hydrogen in our tests, none with a Hubbard U, it put 14 formation energies 0.1 eV per atom below their measured enthalpies, and made volumes 5% too small, on average. Its competing phases and elements may have used any of our builds. Put on one zero, their energies agreed within 0.13 meV per atom in nine of ten, but about one magnetic run in fifty ended in another state."}, "notes": ["The values with spin–orbit coupling rest on a further run, with no atom moved. All the others leave it out.", "The hull is built from a list of measured and predicted phases of these elements, in the same method. Most of those were relaxed by a learned potential and then loosely by DFT, which in a few left the potential's cell as it was.", "In our tests the cohesive energies of 22 transition metals missed by 0.4 eV per atom on average, and a compound carries its elements' errors in proportion.", "The formation energy leaves out zero-point energy, which matters with so much hydrogen, and in our tests those of compounds rich in N–H bonds lay 0.06 to 0.19 eV per atom below their measured enthalpies.", "The cohesive energy is relative to free atoms, and not to free molecules.", "An organic compound can lie far above the hull and still keep, since its bonds change only over high barriers.", "The groups are judged by their atoms' distances, and leave out bonds to metals.", "A label such as N1 counts that element's sites, in the structure's order.", "Our list of phases has no other structure of this formula, so none was compared.", "In a crystal of molecules, the gap in r²SCAN+rVV10 was typically 35 to 45% narrower than by G₀W₀ in our tests."], "values": {"formation_energy_eV_per_atom": -0.355, "energy_above_hull_meV_per_atom": 51, "cohesive_energy_eV_per_atom": 3.99, "band_gap_eV": 2.47, "gap_is_direct": false, "least_direct_gap_eV": 2.5, "density_g_per_cm3": 2.67, "volume_Å3_per_atom": 12.26, "magnetic_order": "none", "formation_energy_with_spin_orbit_eV_per_atom": -0.352, "band_gap_with_spin_orbit_eV": 2.44, "least_direct_gap_with_spin_orbit_eV": 2.48, "covalent_groups_of_non_metals_per_formula_unit": {"C2H10N2": 1}, "dimensions_of_bonding": 0, "is_polar": false, "nearest_neighbours_Å": {"N–H": 1.03, "H–C": 1.09, "W–S": 2.19}, "neighbours": {"N1 and N2": "3 H at 1.03 to 1.04 Å and 1 C at 1.49 Å", "H1, H2, H4, H5 and H6": "1 N at 1.03 to 1.04 Å, facing 1 S at 2.27 to 2.43 Å (N–H···S 137 to 164°)", "H3": "1 N at 1.04 Å, facing 1 S at 2.24 Å (N–H···S 171°)", "H7, H8, H9 and H10": "1 C at 1.09 Å", "W": "4 S (2 at 2.19 and 2 at 2.20 Å) [WS₄ tetrahedron]", "C1 and C2": "2 H at 1.09 Å (108 to 109° apart), 1 N at 1.49 Å and 1 C at 1.51 Å (N–C–C 113°)", "S1, S2, S3 and S4": "1 W at 2.19 to 2.20 Å"}, "lowest_mixture_of_other_formulas": [{"formula": "(NH4)2WS4", "space_group": "Pnma", "share_of_atoms": 0.789, "formation_energy_eV_per_atom": -0.471, "structure_is_from": "the Materials Project"}, {"formula": "CH4", "space_group": "I-43m", "share_of_atoms": 0.132, "formation_energy_eV_per_atom": -0.258, "structure_is_from": "the Materials Project"}, {"formula": "C", "share_of_atoms": 0.079}], "energy_above_that_mixture_meV_per_atom": 51}, "measured": ["Measured at an unlisted temperature: a = 8.640 Å, b = 9.323 Å and c = 11.828 Å (Srinivasan et al., Acta Crystallographica E, 2002; COD 2201307). The relaxed volume is 2.2% smaller. In the measured cell, the relaxed fractional coordinates put every atom but H within 0.09 Å of its measured place, and every H within 0.29 Å. A measured place of H is often rough, above all where it was found with X-rays, which hardly see H and put it too near the atom that it is bonded to.", "Measured: volume 12.54 Å³/atom (293 K, diffraction)."], "structure": {"cell": {"a": 8.625, "b": 9.264, "c": 11.662}, "sites": [["N", "4a", 0.0671, 0.0582, 0.1648], ["N", "4a", 0.0733, 0.9593, 0.6325], ["H", "4a", 0.0304, 0.5633, 0.2843], ["H", "4a", 0.0186, 0.491, 0.9185], ["H", "4a", 0.0342, 0.0272, 0.0828], ["H", "4a", 0.0323, 0.9328, 0.7132], ["H", "4a", 0.1133, 0.1608, 0.1619], ["H", "4a", 0.1201, 0.8686, 0.5939], ["H", "4a", 0.1132, 0.8546, 0.2322], ["H", "4a", 0.124, 0.1727, 0.6754], ["H", "4a", 0.2141, 0.9979, 0.2994], ["H", "4a", 0.2228, 0.1083, 0.5537], ["W", "4a", 0.228, 0.5487, 0.6036], ["C", "4a", 0.1776, 0.9538, 0.2171], ["C", "4a", 0.1864, 0.0803, 0.6405], ["S", "4a", 0.0028, 0.4379, 0.5936], ["S", "4a", 0.0873, 0.6122, 0.0853], ["S", "4a", 0.2465, 0.7108, 0.4664], ["S", "4a", 0.2501, 0.6549, 0.7705]], "relaxed_in": "r²SCAN+rVV10", "before_relaxation": {"source": "a measured one from the Crystallography Open Database", "space_group": "P2_12_12_1", "cell": {"a": 8.64, "b": 9.323, "c": 11.828}, "sites": [["N", "4a", 0.0678, 0.0558, 0.1633], ["N", "4a", 0.0706, 0.958, 0.633], ["H", "4a", 0.0065, 0.5729, 0.2863], ["H", "4a", 0.0068, 0.481, 0.9132], ["H", "4a", 0.0263, 0.0184, 0.1011], ["H", "4a", 0.0339, 0.9445, 0.7025], ["H", "4a", 0.1155, 0.1375, 0.1462], ["H", "4a", 0.1156, 0.8778, 0.6089], ["H", "4a", 0.1292, 0.8634, 0.2278], ["H", "4a", 0.1337, 0.1625, 0.6579], ["H", "4a", 0.2197, 0.9914, 0.2827], ["H", "4a", 0.2234, 0.0892, 0.5583], ["W", "4a", 0.2287, 0.5487, 0.6044], ["C", "4a", 0.1812, 0.9534, 0.2118], ["C", "4a", 0.1847, 0.0747, 0.6344], ["S", "4a", 0.0057, 0.4373, 0.594], ["S", "4a", 0.0858, 0.6091, 0.0871], ["S", "4a", 0.2466, 0.709, 0.4691], ["S", "4a", 0.2486, 0.6545, 0.7686]]}}, "notes_on_the_results": {"notes": ["DFT reaches this structure both by itself and after a learned potential has taken the relaxation's first steps. No distortion of lower symmetry was looked for, except any that an order of spins or orbitals brings, so the crystal may be unstable against one.", "The strongest bonds, judged by their lengths, form separate C₂H₁₀N₂ and WS₄ groups, and the shortest contact between those is H–S at 2.24 Å. Between atoms other than H it is N–S at 3.22 Å.", "The formation energy is relative to N₂ molecules, H₂ molecules, bcc W, graphite and orthorhombic S₈.", "The relaxed crystal is itself among the listed phases, and the Materials Project or the COD lists a sample in its space group.", "No moments survive from a start with parallel spins.", "The band gap is indirect, from a point near k = (0, 0, 0.22) to a point near k = (0.38, 0, 0). The least direct gap lies at a point near k = (0.25, 0.11, 0). Here k is in the reciprocal axes of the conventional cell."]}, "run_times": {"relaxation_and_ground_state": ["The learned potential PET-MAD, first guess at the structure, which DFT may not use (76 atoms): 44 s on 4 vCPUs (AMD EPYC).", "r²SCAN+rVV10 single point, 3 runs (76 atoms): from 20 s (8 k-points) to 38 s (12 k-points, spin-polarised) on 16 vCPUs (Intel Xeon), summing to 91 s.", "r²SCAN+rVV10 relaxation, 3 runs (76 atoms): from 42 s (8 k-points, 8 steps) to 61 s (12 k-points, 9 steps) on 16 vCPUs (Intel Xeon), summing to 2.5 min.", "r²SCAN+rVV10 single point with band energies, 3 runs (76 atoms, 18 k-points): from 31 s (bands at 7 k-points) to 75 s (bands at 49 k-points) on 16 vCPUs (Intel Xeon), summing to 2.3 min.", "r²SCAN+rVV10+SOC single point with band energies (76 atoms, 8 k-points, bands at 16 k-points): 98 s on 16 vCPUs (Intel Xeon).", "Together these used 2.2 vCPU-hours."]}}